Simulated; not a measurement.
{"formula": "YPdZn4", "space_group": "Cmcm", "property": "optical response and colour of a metal", "method": {"name": "r²SCAN", "program": "dft", "known_error": "In our tests on 21 metals, its reflectance near 633 nm missed the measured one by 4 percentage points in the median, but by 19 to 28 in copper, TiN and AuAl₂, and in an earlier test by 38 in VN."}, "notes": ["The spectrum is that of independent particles, without local fields or spin–orbit coupling. The free electrons' damping isn't calculated, but taken as 0.1 eV. The transitions between bands are smeared by 0.1 eV, and their lifetimes, which would smooth peaks and dips, are left out.", "A reflectance is a flat surface's at normal incidence, and the colour is that of its mirror reflection in daylight. They and ε are means over polarisations. The film is free-standing and has that mean ε, and the sunlight is AM1.5G. The sphere is far smaller than the wavelength, and a value for a range is a mean over photon energy.", "The lowest plasmon is taken as the first energy at which ε₁ rises through zero with an ε₂ under 2, or under 5 if that zero is sharp. The strongest peak of energy loss can lie far higher. Over 8 eV ε₁ often grazes zero, so the plasmon can be many eV wide, and another zero could have counted. Its energy hasn't been tested against measurement."], "structure": {"cell": {"a": 4.03, "b": 15.723, "c": 6.558}, "sites": [["Y", "4c", 0, 0.3802, 0.25], ["Pd", "4c", 0, 0.7335, 0.25], ["Zn", "4a", 0, 0, 0], ["Zn", "4c", 0, 0.5702, 0.25], ["Zn", "8f", 0, 0.1692, 0.0589]], "relaxed_in": "r²SCAN", "starting_structure": "a calculated one from the Alexandria database"}, "values": {"unscreened_plasma_energy_of_free_electrons_eV": 4.97, "least_unscreened_plasma_energy_over_polarisations_eV": 4.18, "polarisation_of_plasmon_and_onset": "along a", "lowest_plasmon_eV": 12.99, "interband_onset_eV": null, "reflectance_percent": {"450 nm": 56, "550 nm": 69, "633 nm": 74, "650 nm": 74}, "permittivity_at_633_nm": {"ε1": -15, "ε2": 14}, "interband_ε2": {"0.5 eV": 118, "0.75 eV": 77, "1 eV": 50, "1.25 eV": 32, "1.5 eV": 23, "2 eV": 13, "3 eV": 8.7, "5 eV": 5.5}, "plasmonic_quality_−ε1/ε2_at_633_nm": 1.1, "colour_CIELAB": {"L*": 87, "a*": -1, "b*": 10, "C*": 10}, "sunlight_absorbed_by_an_opaque_piece_percent": 27, "daylight_through_a_10_nm_film_percent": 31, "width_of_hyperbolic_range_eV": 0.0, "absorption_of_a_small_sphere_in_water_um2_per_um3": {"400 to 700 nm": 22, "700 to 1350 nm": 3.0}, "mean_interband_ε2_from_800_to_2500_nm": 54}, "ground_state": {"method": "r²SCAN", "program": "dft", "energy_above_hull_meV_per_atom": 105, "magnetic_order": "none"}, "notes_on_the_results": {"notes": ["The free electrons' plasma energy is 4.97 eV (6.0 along a, 4.6 along b and 4.2 along c). The plasmon is given for light polarised along a, where the crystal conducts best. With the transitions between bands, the lowest plasmon lies at 12.99 eV, where that polarisation's ε₁ rises through zero and ε₂, with the free electrons' part, is 0.78.", "For light polarised along a, the ε₂ of the transitions between bands is already over 1 at 0.3 eV, the lowest energy that is looked at, so no onset is given. A clear window, in which it stays under 1 just above the plasmon, is looked for only where the plasmon lies under 5 eV.", "At 633 nm, by axis, ε is −19 + 11i along a, −11 + 11i along b and −15 + 20i along c. Depending on the polarisation, it reflects 81% along a, 69% along b and 70% along c, a contrast of 12 points.", "The absorption of a small sphere of it in water has no strong, clear peak between 0.5 and 5 eV, but rises to 96 μm² per μm³ by 5 eV. The sphere's plasmon needs ε₁ near −3.5 and a small ε₂.", "From 3.65 eV to 3.97 eV, ε₁ is negative for one polarisation and positive for another. But to count as hyperbolic it has to be larger in size than ε₂ in both, and no such range is 0.05 eV wide. Within that stretch it comes nearest at 3.80 eV, where ε is −2.4 + 6.5i along a, 0.50 + 8.1i along b and −3.7 + 8.2i along c."]}, "run_times": {"this_property": ["r²SCAN single point with independent-particle optics (12 atoms, 360 k-points, 180-point k-mesh for the optics, 162 bands, k·p interpolation between the k-points): 3.1 min on 4 vCPUs (Intel Xeon)."]}}